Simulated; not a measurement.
{"formula": "La4GeSb2Se", "space_group": "P2/m", "property": "plasma frequency and Fermi velocity", "method": {"name": "r²SCAN+rVV10", "program": "The DFT code and BoltzTraP2 26.3.1", "known_error": "In our tests on 28 metals, its plasma frequencies missed the measured ones by 13% in the median and were mostly too high, most of all in the magnets Fe and FeSn, at 1.7 and 2.6 times the measured."}, "notes": ["BoltzTraP2 interpolated the bands from 1688 irreducible k-points. The sums over the Fermi surface are at 300 K, without spin–orbit coupling. The plasma frequency is Drude's, unscreened. All electrons are taken to have one mean free path λ, which isn't calculated. Correlations that make electrons heavier are left out."], "caution": "Some of these results are doubtful; see the notes after them.", "structure": {"cell": {"a": 7.77, "b": 4.494, "c": 7.799, "beta": 109.35}, "sites": [["La", "2m", 0.2469, 0, 0.7604], ["La", "2n", 0.2421, 0.5, 0.2369], ["Ge", "1a", 0, 0, 0], ["Sb", "1f", 0, 0.5, 0.5], ["Sb", "1g", 0.5, 0, 0.5], ["Se", "1e", 0.5, 0.5, 0]], "relaxed_in": "r²SCAN+rVV10", "starting_structure": "a calculated one from the Alexandria database"}, "values": {"plasma_frequency_eV": 1.44, "rms_fermi_velocity_1e5_m_per_s": 4.81, "resistivity_times_mean_free_path_1e-16_ohm_m2": 120, "lowest_plasma_frequency_eV": 1.39, "highest_plasma_frequency_eV": 1.49, "resistivity_times_mean_free_path_along_best_axis_1e-16_ohm_m2": 113, "resistivity_times_mean_free_path_along_worst_axis_1e-16_ohm_m2": 129}, "ground_state": {"method": "r²SCAN+rVV10", "program": "dft", "energy_above_hull_meV_per_atom": 19, "magnetic_order": "none"}, "notes_on_the_results": {"notes": ["The plasma frequency is 1.49 eV at 4° from [10−1], 1.44 along b and 1.39 at 5° from [101], with a root mean square of 1.44. On their own k-mesh, these sums have 0.11 states per eV and atom at the Fermi level.", "The resistivity times λ is 113 × 10⁻¹⁶ Ω m² at 6° from [10−1], 118 along b and 129 at 6° from [101], with a harmonic mean of 120.", "In this method it has few carriers, whose number rests on a slight overlap of the bands, so these figures are only rough."]}, "run_times": {"this_property": ["r²SCAN+rVV10 single point with band energies, 7 runs (8 atoms, 168 k-points): from 11 s (bands at 91 k-points) to 56 s (bands at 1,688 k-points) on 16 vCPUs (AMD EPYC), summing to 2.6 min.", "BoltzTraP2, band interpolation and Boltzmann transport, 4 runs (8 atoms, 5 bands): from 2 s (91 irreducible k-points) to 11 s (1,688 irreducible k-points) on 4 vCPUs (Intel Xeon), summing to 18 s.", "Together these used 43 vCPU-minutes."]}}